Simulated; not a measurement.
{"formula": "BaBiSbO6", "space_group": "P-31c", "property": "band gap under pressure", "method": {"name": "r²SCAN, from cells of slightly less and more volume with the shape and atoms relaxed, at 0 K", "program": "dft", "known_error": "In our tests of r²SCAN on nine mostly stiff crystals without moments, the gap's dE/d ln V was on average 1.0 eV from the measured one and its dE/dP 7 meV per GPa, though a soft crystal's error per GPa can be many times that."}, "notes": ["The slopes leave out spin–orbit coupling, which can change them.", "The remaining notes are on the crystal's structure and ground state.", "The gap in r²SCAN is typically 20 to 30% too narrow, by our tests."], "structure": {"cell": {"a": 5.469, "c": 11.574}, "sites": [["Ba", "2b", 0, 0, 0], ["Bi", "2c", "1/3", "2/3", 0.25], ["Sb", "2d", "2/3", "1/3", 0.25], ["O", "12i", 0.0149, 0.39, 0.6507]], "relaxed_in": "r²SCAN", "starting_structure": "a calculated one from the Alexandria database"}, "values": {"gap_slope_with_pressure_meV_per_GPa": 43.0, "gap_slope_with_log_volume_eV": -3.35, "least_direct_gap_slope_with_log_volume_eV": -2.99, "hydrostatic_bulk_modulus_GPa": 77.9}, "ground_state": {"method": "r²SCAN", "program": "dft", "energy_above_hull_meV_per_atom": 3, "band_gap_eV": 2.37, "band_gap_with_spin_orbit_eV": 2.4, "magnetic_order": "none"}, "notes_on_the_results": {"notes": ["With 2% less and more volume (steps of 0.02 in ln V), and the shape and atoms relaxed, the pressure changes by +1.62 and −1.50 GPa, which is a bulk modulus of 77.9 GPa. Each 1% of volume changes a by 0.16% and c by 0.67%.", "The r²SCAN gap changes by +67 meV when squeezed and by −67 meV when stretched, so dE/d ln V is −3.35 eV and dE/dP is 43.0 meV per GPa.", "The least direct gap changes by +58 meV when squeezed and by −62 meV when stretched, so its dE/d ln V is −2.99 eV and its dE/dP is 38.4 meV per GPa."]}, "run_times": {"this_property": ["r²SCAN relaxation in a fixed cell, 7 runs (18 atoms, 196 k-points): from 7 s (2 steps) to 17 s (4 steps) on 16 vCPUs (AMD EPYC), summing to 78 s.", "r²SCAN single point with band energies, 3 runs (18 atoms, 48 k-points, bands at 32 k-points): 15 to 21 s each on 4 vCPUs, summing to 54 s.", "Together these used 24 vCPU-minutes."]}}